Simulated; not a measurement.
{"molecule": "NbO(OH)3", "what": "The cross section and rate for the ionisation of trihydroxooxoniobium by electrons, with its polarisability, in the gas", "formula": "H3NbO4", "ligands": {"OH": "hydroxo"}, "about": "Each species is calculated as one molecule in vacuum, in its lowest form found. Molecules are chosen to fill series, and some have never been made.", "series": ["The ions of MO(OH)3, in the gas", "The ions of Nb(O)X3, in the gas", "The ions of NbO(OH)ₙ, in the gas"], "method": {"structure": "The lowest form found of the neutral, a singlet, from starts that the learned potential OrbMol-v2 proposed. It was relaxed in ωB97X-D3(BJ), in PySCF.", "cross_section": "The binary-encounter-Bethe (BEB) model of Kim and Rudd (Phys. Rev. A 50, 3954), a formula with no fitted constant, on the binding and kinetic energies of Hartree–Fock orbitals from PySCF 2.15.1. Those are in def2-TZVP. The level with the largest share (100%) of the orbital that ωB97X-D3(BJ)'s ion lacks is moved to ωB97M-V's vertical ionisation energy, as is any that lies above that, and the others keep Hartree–Fock's energies, which are often too deep. The rates depend strongly on those levels, so they're rougher than the peak. It's the total over all the ions that a collision gives, but leaves out excitation followed by autoionisation. Orbitals of like energies are listed together. Atoms beyond Ne have that basis uncontracted, and SBKJC core potentials, after Huo and Kim (Chem. Phys. Lett. 319, 576). Ionisation from those cores is left out.", "on_G₀W₀'s_levels": "The same sum, on ωB97X-D3(BJ)'s orbitals in that basis, with their binding energies from PySCF's G₀W₀ (density-fitted, by analytic continuation), and with no level moved. Each estimates a band of the photoelectron spectrum, without spin–orbit coupling, though beyond about 20 eV a real band often breaks up into satellites. Levels that DFT puts deeper than 40 eV only keep DFT's energies, and are marked so. A level's make-up is Löwdin's, in the free atoms' orbitals.", "dipole_and_polarisability": "ωB97M-V without its VV10 term, in PySCF, with all electrons in x2c-TZVPPall and diffuse functions. The polarisability is the electronic part alone, from the dipole in small static fields."}, "checks_against_measurements": ["On 1 measured peak cross section of a transition metal's compound, BEB on Hartree–Fock's levels is off by 0.30 Å² (2.0%), but that is too few to judge. BEB on G₀W₀'s levels is off by 9.7%.", "The rates, and the cross sections away from the peak, aren't checked.", "On 23 measured first photoelectron bands of transition metals' compounds (mostly closed shells), G₀W₀ is off by a mean of 0.25 eV (2.6%) and at most 0.7 eV, which passes the limit of 5% that was set beforehand. Their deeper levels aren't checked.", "On 16 measured polarisabilities (of hydrides, halides, three metallocenes and OsO4), ωB97M-V is off by a mean of 0.31 Å³ (3.6%), which passes the limit of 6% that was set beforehand, as do its trends. It had no case like this one, so this counts as unchecked."], "vertical_ionisation_energy_eV": {"ωB97M-V": 11.8, "PBE0-D3(BJ)": 11.35, "r²SCAN-D4": 11.0, "B2GP-PLYP-D3(BJ)": 11.64, "CCSD(T)": 11.78}, "Hartree–Fock_orbitals_[binding_eV,kinetic_eV,electrons]": [[13.6, 57.5, 6, "moved to the ionisation energy"], [13.7, 65.1, 2], [14.0, 60.4, 4], [15.5, 53.8, 4], [15.8, 57.9, 2], [19.1, 53.4, 6], [32.7, 82.1, 2], [35.7, 74.6, 6], [49.2, 45.5, 6], [78.3, 31.0, 2], [559.6, 794.5, 8]], "BEB_cross_section_Å²": {"12 eV": 0.0346, "15 eV": 0.732, "20 eV": 2.67, "30 eV": 5.92, "50 eV": 9.02, "70 eV": 10.2, "100 eV": 10.5, "200 eV": 9.1, "500 eV": 5.73, "1000 eV": 3.57}, "its_peak": {"eV": 96, "Å²": 10.5}, "BEB_rate_coefficient_for_Maxwellian_electrons_m³_per_s": {"kT = 2 eV": {"value": 1e-16, "with_the_methods'_highest_and_lowest_ionisation_energies": [1e-16, 1.5e-16]}, "kT = 3 eV": {"value": 1.1e-15, "with_the_methods'_highest_and_lowest_ionisation_energies": [1.1e-15, 1.5e-15]}, "kT = 5 eV": {"value": 9.3e-15, "with_the_methods'_highest_and_lowest_ionisation_energies": [9.3e-15, 1.1e-14]}, "kT = 10 eV": {"value": 5.8e-14, "with_the_methods'_highest_and_lowest_ionisation_energies": [5.8e-14, 6.3e-14]}}, "on_G₀W₀'s_levels": {"G₀W₀_levels_[binding_eV,kinetic_eV,electrons,make-up]": [[11.9, 64.5, 4, "96% O 2p"], [12.2, 60.1, 8, "91% O 2p"], [13.6, 55.1, 6, "73% O 2p, 23% Nb 4d"], [17.2, 55.1, 6, "70% O 2p"], [26.7, 83.9, 2, "80% O 2s"], [30.7, 75.3, 6, "74% O 2s"], [43.4, 45.2, 6, "93% Nb 4p", "DFT's"], [68.4, 31.1, 2, "96% Nb 4s", "DFT's"], [523.1, 793.8, 8, "100% O 1s", "DFT's"]], "BEB_cross_section_Å²": {"12 eV": 0.0108, "15 eV": 1.17, "20 eV": 3.6, "30 eV": 7.17, "50 eV": 10.6, "70 eV": 11.8, "100 eV": 12.1, "200 eV": 10.3, "500 eV": 6.43, "1000 eV": 3.99}, "its_peak": {"eV": 92, "Å²": 12.1}, "BEB_rate_coefficient_for_Maxwellian_electrons_m³_per_s": {"kT = 2 eV": 1.5e-16, "kT = 3 eV": 1.6e-15, "kT = 5 eV": 1.2e-14, "kT = 10 eV": 7.1e-14}, "agreement": "Its first level, at 11.87 eV, is 1% above ωB97M-V's vertical ionisation energy. Its peak is 15% above that on Hartree–Fock's levels, and its rate at kT = 3 eV is 38% above theirs."}, "in_ωB97M-V": {"dipole_moment_D": 0.41, "mean_polarisability_Å³": 8.06}, "atoms_in_ωB97X-D3(BJ)_Å": "Nb 0.000 0.000 0.000; O -1.048 -0.890 -0.989; O -0.957 0.633 1.519; H -1.876 0.513 1.764; O 0.690 1.475 -0.987; H 0.530 1.741 -1.893; O 1.430 -1.125 0.561; H 1.598 -2.047 0.361", "run_times": ["ωB97X-D3(BJ) relaxations of a neutral species, with its vibrations, and its single points in four functionals and with spin–orbit coupling, and its ions at that structure, its Hartree–Fock orbitals and its dipole in small fields, in PySCF (8 atoms): 688 s on 4 vCPUs (AMD EPYC).", "ωB97X-D3(BJ) single points of a neutral and its cation, with the neutral's Hartree–Fock orbitals and G0W0 levels, in PySCF (8 atoms): 42 s on 4 vCPUs (AMD EPYC)."]}